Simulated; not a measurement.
{"formula": "CaLaPd", "space_group": "P2_1/c", "property": "plasma frequency and Fermi velocity", "method": {"name": "r²SCAN", "program": "The DFT code and BoltzTraP2 26.3.1", "known_error": "In our tests on 28 metals, its plasma frequencies missed the measured ones by 13% in the median and were mostly too high, most of all in the magnets Fe and FeSn, at 1.7 and 2.6 times the measured."}, "notes": ["BoltzTraP2 interpolated the bands from 1190 irreducible k-points. The sums over the Fermi surface are at 300 K, without spin–orbit coupling. The plasma frequency is Drude's, unscreened. All electrons are taken to have one mean free path λ, which isn't calculated. Correlations that make electrons heavier are left out."], "structure": {"cell": {"a": 7.051, "b": 7.298, "c": 7.335, "beta": 97.24}, "sites": [["Ca", "4e", 0.1796, 0.1735, 0.3395], ["La", "4e", 0.3194, 0.6876, 0.4805], ["Pd", "4e", 0.4398, 0.0406, 0.687]], "relaxed_in": "r²SCAN", "starting_structure": "a calculated one from the Alexandria database"}, "values": {"plasma_frequency_eV": 2.44, "rms_fermi_velocity_1e5_m_per_s": 2.91, "resistivity_times_mean_free_path_1e-16_ohm_m2": 25.3, "lowest_plasma_frequency_eV": 2.25, "highest_plasma_frequency_eV": 2.56, "resistivity_times_mean_free_path_along_best_axis_1e-16_ohm_m2": 23.5, "resistivity_times_mean_free_path_along_worst_axis_1e-16_ohm_m2": 29.0}, "ground_state": {"method": "r²SCAN", "program": "dft", "energy_above_hull_meV_per_atom": 63, "magnetic_order": "none"}, "notes_on_the_results": {"notes": ["The plasma frequency is 2.56 eV along b, 2.50 at 2° from c and 2.25 at 2° from the normal to the bc plane, with a root mean square of 2.44. On their own k-mesh, these sums have 0.84 states per eV and atom at the Fermi level.", "The resistivity times λ is 23.5 × 10⁻¹⁶ Ω m² along b, 24.1 at 10° from c and 29.0 at 10° from the normal to the bc plane, with a harmonic mean of 25.3."]}, "run_times": {"this_property": ["r²SCAN single point with band energies, 8 runs (12 atoms, 126 k-points): from 16 s (bands at 320 k-points) to 63 s (bands at 448 k-points) on 16 vCPUs, summing to 4.1 min.", "BoltzTraP2, band interpolation and Boltzmann transport, 4 runs (12 atoms, 7 bands): from 2 s (448 irreducible k-points) to 6 s (1,190 irreducible k-points) on 4 vCPUs (AMD EPYC), summing to 15 s.", "Together these used 66 vCPU-minutes."]}}